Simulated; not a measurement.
{"formula": "Mg3TaPt4", "space_group": "P4/mmm", "property": "electric field gradients and quadrupole couplings", "method": {"name": "r²SCAN", "program": "our DFT code", "known_error": "In our tests on 74 crystals, 83 quadrupole couplings of various elements lay typically 10% from the measured ones, and within 25% four times in five, though small ones can be far off."}, "notes": ["The gradients are for atoms at rest. Vzz is the tensor's principal value of largest size. A coupling is the size of eQVzz/h, for the isotope's tabulated quadrupole moment Q (Stone, IAEA, INDC(NDS)-0833, 2021). A site's number counts its element's sites in the structure's order. The gradients are calculated with harder PAW data than usual, which can change the gradients at elements other than Pt by about a tenth.", "Spin–orbit coupling is left out, which can move the gradients at and beside Ta and Pt. In our tests it moved some heavy elements' by next to nothing, and Bi's in Bi₂Se₃ by over half."], "caution": "Some of these results are doubtful; see the notes after them.", "values": {"sites": {"Mg1": {"Vzz_1e21_V_per_m2": -0.72, "asymmetry": 0.0, "isotope": "25Mg", "quadrupole_coupling_size_MHz": 3.46, "highest_NQR_line_MHz": 1.04}, "Mg2": {"Vzz_1e21_V_per_m2": -0.37, "asymmetry": 0.0, "isotope": "25Mg", "quadrupole_coupling_size_MHz": 1.79, "highest_NQR_line_MHz": 0.537}, "Ta": {"Vzz_1e21_V_per_m2": 3.51, "asymmetry": 0.0, "isotope": "181Ta", "quadrupole_coupling_size_MHz": 269, "highest_NQR_line_MHz": 57.7}}}, "structure": {"cell": {"a": 2.909, "c": 14.823}, "sites": [["Mg", "1a", 0, 0, 0], ["Mg", "2g", 0, 0, 0.2426], ["Ta", "1b", 0, 0, 0.5], ["Pt", "2h", 0.5, 0.5, 0.1219], ["Pt", "2h", 0.5, 0.5, 0.3719]], "relaxed_in": "r²SCAN", "starting_structure": "a calculated one from the Alexandria database"}, "ground_state": {"method": "r²SCAN", "program": "our DFT code", "energy_above_hull_meV_per_atom": 15, "magnetic_order": "none"}, "notes_on_the_results": {"notes": ["At Pt2, a coarser mesh of k-points changes the gradient by 13%.", "By Löwdin's projections, Pt1's d orbitals hold 9.40 electrons, and dxy + dx²−y² − (dxz + dyz)/2 − dz² is −0.08, with z along the axis of Vzz; Pt2's d orbitals hold 9.07 electrons, and dxy + dx²−y² − (dxz + dyz)/2 − dz² is −0.06, with z along the axis of Vzz. These counts move charge from anions to cations, so they compare only between sites with like neighbours, and to about 0.03 electron. A positive imbalance makes Vzz more positive, but uneven p orbitals, which aren't counted, often outweigh it.", "The gradient at Pt1 and Pt2 is what is left of large parts that cancel. In our repeats of gradients over 0.3 × 10²¹ V/m² that passed our other checks, our DFT code's and VASP's sizes differed by over a quarter at 3 of 36 sites of Pd and 12 of 55 of Pt.", "At Mg1, Mg2 and Ta, a coarser mesh of k-points may change the gradient by up to a quarter, or by 0.04 × 10²¹ V/m² where it is small."]}, "run_times": {"this_property": ["Our DFT code, r²SCAN single point with electric field gradients (8 atoms, 3,136 k-points, 800 eV cutoff): 35 s on 16 vCPUs (AMD EPYC).", "Our DFT code, r²SCAN single point with electric field gradients (8 atoms, 1,452 k-points, 800 eV cutoff): 55 s on 4 vCPUs (AMD EPYC).", "Our DFT code, r²SCAN single point (8 atoms, 676 k-points): 16 s on 4 vCPUs (AMD EPYC).", "Together these used 14 vCPU-minutes."]}}